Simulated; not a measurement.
{"material": "amorphous Hf₅₆La₄₄ oxide", "family": "amorphous high-κ oxides", "design": {"base": "Hf", "second": "La", "second_percent": 44, "third": null, "third_percent": 0, "fourth": null, "fourth_percent": 0, "nitrogen": 0}, "nominal_atomic_percent": {"Hf": 20.14, "La": 15.83, "O": 64.03}, "method": "One cell of this glass, which learned potentials quenched from the melt and DFT then relaxed. One cell's values scatter about the glass's. Springs kept the hot anions from pairing. So fast a quench leaves more disorder than a real glass has, and the composition may really crystallise or unmix. VASP then calculated the cells in r²SCAN+rVV10 at one k-point, without spin. A cell counts as relaxed if no force is over 0.15 eV/Å. A learned potential proposes how the ions follow a strain or a field, and directions in which it slides are pinned. That can leave one cell's modulus a fifth too high. The moduli are Voigt's averages, an upper bound. Neighbours are counted within 1.32 times the cation's usual distance to its three nearest anions, and their means are over the cations. The mean bond length averages each kind of bond's median. The formation energy is from the elements' crystals and molecules, whose runs had their own cutoff and k-meshes, with no correction. The electrons' responses are plain r²SCAN's. The spectrum is of independent electrons on a finer mesh, with the empty bands raised by HSE06's shift. Tauc's line is fitted where α is 30,000 to 200,000 per cm, and no gap is given where it ends well below the cells' lowest transitions. The index is at 633 nm, from ε∞ in a finite field, with that spectrum's dispersion.", "check_against_measurements": {"summary": "Against measurements on dense films and bulk glasses of oxides and oxynitrides, this method's mean error, and its root-mean-square error in a change, were: density 1% low and 5% (45 cases); Young's modulus 18% low and 21% (29 cases); index 1% high and 3% (34 cases); dielectric constant κ 3% low and 37% (76 cases); Tauc gap 13% low and 23% (31 cases, and 1 with no value). Over amorphous materials of all sorts, they were 1% high and 2% for 50 bond lengths, and 1% high and 13% for 53 coordination numbers. No formation energy or thermal conductivity was compared.", "properties": {"density": {"bar": "met", "least_change_taken_as_resolved": "12%"}, "Young's modulus": {"bar": "missed, with an error in a change of 21% (23% among films), against a bar of 11% and 64% for predicting no change", "least_change_taken_as_resolved": "26%"}, "refractive index": {"bar": "missed, with an error in a change of 4.1% among films, against a bar of 3.5% and 19% for predicting no change", "least_change_taken_as_resolved": "7%"}, "dielectric constant κ": {"bar": "missed, with an error in a change of 37% (45% among films), against a bar of 15% and 90% for predicting no change", "least_change_taken_as_resolved": "57%"}, "Tauc gap": {"bar": "missed, with an error in a change of 23%, against a bar of 9% and 39% for predicting no change", "least_change_taken_as_resolved": "26%"}, "mean bond length": {"bar": "missed, with an error in a change of 2.7% among films, against a bar of 2% and 22% for predicting no change", "least_change_taken_as_resolved": "4%"}, "mean coordination number": {"bar": "missed, with an error in a change of 13% (15% among films), against a bar of 10% and 69% for predicting no change", "least_change_taken_as_resolved": "17%"}}}, "known_limit": "In the comparison with measurements, five of nine films with much La or Zr had a calculated κ of 1.6 to 1.8 times the measured one, though two of LaLuO₃ had a third too little. So a rise in κ that comes from adding either may not be real.", "atoms_in_the_cell": {"Hf": 20, "La": 16, "O": 64}, "density_g_per_cm3": 7.942, "youngs_modulus_gpa": 104.407, "mean_coordination": 6.583, "mean_bond_length_angstrom": 2.296, "formation_energy_ev_per_atom": -3.79, "static_dielectric_constant": 22.561, "refractive_index": 2.069, "tauc_gap_ev": 5.588, "bulk_modulus_gpa": 102.74, "shear_modulus_gpa": 39.232, "electronic_dielectric_constant": 4.159, "hse06_gap_between_levels_at_gamma_ev": 5.423, "failures": [], "structure_from_the_learned_potential": {"cubic_cell_side_angstrom": 11.288, "positions_angstrom": {"Hf": [[1.419, 5.02, 4.57], [1.891, 7.642, 6.271], [1.912, 10.524, 4.628], [7.694, 6.106, 4.903], [7.522, 4.418, 8.453], [1.765, 3.955, 8.66], [7.978, 6.1, 1.624], [4.504, 9.513, 7.104], [2.475, 0.679, 8.276], [8.067, 10.027, 9.472], [3.798, 2.109, 5.667], [9.79, 0.443, 3.515], [9.538, 3.723, 3.422], [1.859, 9.885, 1.236], [11.104, 10.123, 7.122], [7.038, 2.477, 5.344], [10.864, 8.264, 0.072], [5.697, 6.529, 10.671], [4.77, 10.249, 10.275], [2.509, 5.65, 1.139]], "La": [[4.813, 0.388, 2.522], [2.304, 7.628, 9.589], [1.496, 2.264, 2.671], [10.53, 4.732, 10.991], [6.268, 1.263, 8.173], [11.076, 0.661, 10.691], [5.125, 4.245, 2.876], [4.437, 5.496, 6.975], [7.837, 2.14, 0.353], [7.882, 9.754, 5.779], [4.695, 7.932, 3.842], [10.254, 6.436, 7.657], [10.415, 2.234, 6.77], [4.197, 3.058, 10.729], [7.751, 9.497, 1.67], [10.502, 7.843, 3.69]], "O": [[3.642, 7.714, 7.548], [0.463, 0.272, 3.692], [11.274, 9.29, 1.859], [8.084, 5.421, 6.756], [1.486, 0.55, 1.101], [3.869, 5.773, 10.918], [2.774, 9.593, 3.021], [6.084, 5.81, 8.842], [4.351, 0.915, 9.587], [6.169, 10.045, 8.406], [1.602, 11.092, 6.556], [3.77, 4.016, 8.661], [7.514, 4.081, 4.053], [9.067, 9.835, 3.688], [1.026, 9.602, 10.639], [8.082, 2.798, 7.184], [2.91, 6.39, 5.059], [9.791, 6.965, 1.222], [5.642, 2.177, 1.258], [3.231, 10.026, 8.789], [0.689, 8.351, 7.775], [0.195, 0.326, 8.442], [11.08, 6.93, 9.884], [4.165, 0.413, 6.878], [3.219, 9.154, 5.536], [8.954, 2.029, 4.534], [0.314, 6.455, 5.5], [2.941, 3.661, 4.616], [0.567, 9.072, 5.277], [1.916, 5.813, 7.65], [9.326, 5.75, 3.601], [7.19, 7.205, 3.086], [6.903, 0.597, 5.926], [6.645, 10.518, 11.03], [8.899, 5.279, 9.444], [1.65, 7.467, 0.71], [4.716, 8.231, 10.271], [8.623, 0.432, 1.833], [9.992, 11.246, 5.862], [9.242, 9.388, 7.905], [10.514, 2.268, 2.411], [5.677, 5.883, 4.924], [5.848, 8.651, 5.919], [6.301, 5.16, 0.886], [5.432, 3.093, 6.574], [3.916, 6.23, 2.393], [1.548, 4.692, 10.582], [6.618, 3.057, 9.712], [5.371, 2.173, 4.167], [1.846, 2.05, 9.662], [3.802, 10.401, 0.671], [8.398, 0.584, 9.319], [5.967, 9.878, 3.067], [2.257, 2.411, 7.051], [9.414, 9.605, 10.903], [11.077, 4.037, 8.06], [3.052, 0.906, 4.168], [9.951, 2.571, 10.693], [8.83, 4.196, 1.501], [7.287, 7.488, 0.244], [1.042, 5.118, 2.648], [3.155, 3.647, 1.539], [8.909, 7.635, 5.507], [11.165, 3.651, 4.795]]}}, "structure_relaxed_by_dft": {"cubic_cell_side_angstrom": 11.254, "positions_angstrom": {"Hf": [[1.414, 5.004, 4.85], [1.872, 7.651, 6.204], [1.87, 10.561, 4.692], [7.626, 6.109, 4.813], [7.431, 4.394, 8.369], [1.811, 3.898, 8.527], [7.976, 6.099, 1.574], [4.487, 9.433, 7.111], [2.473, 0.636, 8.35], [8.042, 9.839, 9.392], [3.852, 2.101, 5.728], [9.812, 0.482, 3.237], [9.582, 3.746, 3.398], [1.878, 9.937, 1.274], [11.099, 10.046, 7.266], [7.069, 2.457, 5.3], [10.866, 8.242, 0.115], [5.657, 6.456, 10.627], [4.784, 10.19, 10.261], [2.46, 5.629, 1.234]], "La": [[4.746, 0.39, 2.559], [2.322, 7.589, 9.643], [1.534, 2.375, 2.807], [10.536, 4.609, 10.694], [6.313, 1.193, 8.16], [10.858, 0.556, 10.855], [5.105, 4.261, 2.894], [4.457, 5.473, 6.861], [7.755, 2.359, 0.413], [7.868, 9.77, 5.728], [4.639, 7.962, 3.8], [9.996, 6.63, 7.595], [10.393, 2.139, 6.886], [4.126, 3.041, 10.687], [7.758, 9.449, 1.606], [10.491, 7.849, 3.681]], "O": [[3.55, 7.612, 7.523], [0.426, 0.43, 3.872], [11.216, 9.48, 1.878], [7.919, 5.445, 6.686], [1.527, 0.622, 1.195], [3.83, 5.763, 10.943], [2.759, 9.647, 3.076], [6.022, 5.802, 8.783], [4.357, 0.873, 9.58], [6.145, 9.932, 8.374], [1.575, 11.044, 6.637], [3.802, 4.089, 8.634], [7.527, 4.075, 3.997], [9.031, 9.921, 3.65], [1.106, 9.546, 10.654], [8.116, 2.804, 7.108], [2.79, 6.563, 4.789], [9.664, 7.226, 1.37], [5.591, 2.131, 1.275], [3.241, 9.932, 8.798], [0.738, 8.22, 7.809], [0.278, 0.234, 8.618], [10.975, 6.934, 9.89], [4.174, 0.363, 6.897], [3.194, 9.185, 5.563], [8.865, 1.928, 4.301], [0.201, 6.504, 5.525], [3.032, 3.716, 4.752], [0.526, 9.097, 5.325], [1.999, 5.417, 7.036], [9.286, 5.759, 3.567], [7.09, 7.165, 3.015], [6.852, 0.598, 5.901], [6.678, 10.435, 10.941], [8.774, 5.307, 9.367], [1.538, 7.421, 0.823], [4.689, 8.172, 10.251], [8.843, 0.414, 1.466], [9.9, 11.18, 6.184], [9.233, 9.03, 7.9], [10.549, 2.332, 2.299], [5.602, 5.814, 4.797], [5.819, 8.561, 5.9], [6.35, 5.051, 0.831], [5.497, 3.086, 6.608], [3.958, 6.259, 2.318], [1.575, 4.786, 10.424], [6.599, 3.026, 9.671], [5.368, 2.193, 4.184], [1.94, 2.117, 9.659], [3.831, 10.338, 0.701], [8.434, 0.379, 8.998], [6.011, 9.911, 3.05], [2.25, 2.338, 7.07], [9.449, 9.583, 10.811], [11.038, 4.015, 8.167], [3.039, 0.949, 4.251], [9.789, 2.467, 10.517], [8.95, 4.272, 1.429], [7.27, 7.449, 0.169], [1.102, 5.043, 2.818], [3.131, 3.65, 1.554], [8.833, 7.636, 5.42], [11.096, 3.595, 4.841]]}}, "run_times": ["melt and quench on the learned potential PET-MAD-S 1.6 (with VASP's single points, to correct its pressure), 6 runs (100 to 103 atoms): 4,343 to 6,221 s each on 4 vCPUs (AMD EPYC, Intel Xeon).", "r²SCAN+rVV10 relaxation in VASP, 6 runs (100 to 103 atoms): 764 to 2,795 s each on 16 vCPUs (AMD EPYC, Intel Xeon).", "r²SCAN response to a field in VASP, 4 runs (100 to 103 atoms): 1,540 to 2,654 s each on 16 vCPUs (AMD EPYC, Intel Xeon).", "r²SCAN+rVV10 force constants in VASP, 4 runs (100 to 103 atoms): 1,345 to 2,036 s each on 16 vCPUs (AMD EPYC, Intel Xeon).", "r²SCAN+rVV10 elastic constants in VASP, 6 runs (100 to 103 atoms): 1,595 to 5,427 s each on 16 vCPUs (AMD EPYC, Intel Xeon).", "HSE06 levels in VASP, 4 runs (100 to 103 atoms): 371 to 527 s each on 16 vCPUs (AMD EPYC).", "r²SCAN optical spectrum in VASP, 4 runs (100 to 103 atoms): 1,037 to 1,358 s each on 16 vCPUs (AMD EPYC, Intel Xeon)."]}